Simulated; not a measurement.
{"formula": "Rb2LaCeTe4", "space_group": "P2/m", "property": "altermagnetism and spin splitting", "method": {"name": "r²SCAN+rVV10", "program": "dft", "known_error": "Its classing of a given order agreed with a second analysis for all 137 antiferromagnets in our tests, so it is as sure as the calculated order and structure."}, "notes": ["The values leave out spin–orbit coupling.", "The remaining notes are on the crystal's structure and ground state.", "r²SCAN leaves the 4f electron of trivalent Ce at the Fermi level, which can make an insulator a metal. A partly filled 4f shell has several states in r²SCAN, and a calculation can end in one that is up to 0.1 eV per atom above the lowest.", "r²SCAN+rVV10 can choose the wrong magnetic order, or give one to a crystal that really has none."], "caution": "The crystal's structure or ground state is in some doubt; see the notes after the results.", "structure": {"cell": {"a": 8.127, "b": 4.692, "c": 8.837, "beta": 107.84}, "sites": [["Rb", "1a", 0, 0, 0], ["Rb", "1e", 0.5, 0.5, 0], ["La", "1f", 0, 0.5, 0.5], ["Ce", "1g", 0.5, 0, 0.5], ["Te", "2m", 0.2386, 0, 0.7096], ["Te", "2n", 0.2659, 0.5, 0.2915]], "relaxed_in": "r²SCAN+rVV10", "starting_structure": "a calculated one from the Alexandria database"}, "values": {"is_altermagnet": false, "largest_spin_moment_within_a_sphere_μB": 1.05}, "ground_state": {"method": "r²SCAN+rVV10", "program": "dft", "energy_above_hull_meV_per_atom": 0, "magnetic_order": "antiferromagnetic"}, "notes_on_the_results": {"notes": ["In the calculated order, spins are opposed in all of the Ce–Ce pairs at 4.69 Å. The real crystal's pattern can be another.", "It isn't an altermagnet, since a translation takes one spin's atoms to the other's, which makes the two spins' bands the same at every k-point. None of the orders that were searched is one.", "The remaining notes are on the crystal's structure and ground state.", "Beside the open 4f shell of trivalent Ce, the gap in r²SCAN+rVV10 usually opens at the 4f levels, and one of this size was typically a third of HSE06's in our tests."]}}